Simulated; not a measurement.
{"formula": "NiGa2O4", "space_group": "Imma", "property": "relaxed structure and formation energy", "method": {"name": "r²SCAN+U (U = 2.4 eV on Ni)", "program": "dft", "known_error": "On oxides and halides with a U in our tests, it missed measured formation enthalpies by 0.03 eV per atom and volumes by 1% on average. Its competing phases and elements may have used any of our builds. Put on one zero, their energies agreed within 0.13 meV per atom in nine of ten, but about one magnetic run in fifty ended in another state."}, "notes": ["A learned potential took the relaxation's first steps, and DFT finished it. No distortion of lower symmetry was looked for, except any that an order of spins or orbitals brings, so the crystal may be unstable against one.", "The hull is built from a list of measured and predicted phases of these elements, in the same method. Most of those were relaxed by a learned potential and then loosely by DFT, which in a few left the potential's cell as it was.", "The energies of the metals with a U, and of O₂, F₂ and Cl₂, each have a shift that is fitted to measured formation enthalpies.", "A label such as Ga1 counts that element's sites, in the structure's order.", "The formation energy is relative to Ni's fitted energy, α-Ga and O₂'s fitted energy.", "The relaxed crystal is itself among the listed phases, one from the Materials Project.", "Its gap is called direct or indirect in the zone of the magnetic cell, which is twice as large as the crystal's primitive cell and folds its bands.", "In our tests on oxides of divalent Mn or Ni, the gap in r²SCAN with a U was mostly too narrow, by up to 1.8 eV.", "r²SCAN+U can choose the wrong magnetic order, or give one to a crystal that really has none."], "values": {"formation_energy_eV_per_atom": -1.945, "energy_above_hull_meV_per_atom": 6, "band_gap_eV": 2.05, "gap_is_direct": true, "least_direct_gap_eV": 2.05, "density_g_per_cm3": 6.16, "volume_Å3_per_atom": 10.09, "magnetic_order": "antiferromagnetic", "kind_of_order_is_decided_in_this_method": true, "net_moment_μB_per_formula_unit": 0.0, "dimensions_of_bonding": 3, "is_polar": false, "nearest_neighbours_Å": {"Ga–O": 1.86, "Ni–O": 2.04}, "neighbours": {"Ni": "6 O (4 at 2.04 and 2 at 2.06 Å) [NiO₆ octahedron, angles 85 to 95°]", "Ga1": "6 O (2 at 1.96 and 4 at 2.01 Å) [GaO₆ octahedron, angles 85 to 95°]", "Ga2": "4 O (2 at 1.86 and 2 at 1.89 Å) [GaO₄ tetrahedron]", "O1": "2 Ga at 1.86 and 1.96 Å and 2 Ni at 2.04 Å", "O2": "3 Ga (1 at 1.89 and 2 at 2.01 Å) and 1 Ni at 2.06 Å"}, "shortest_distances_of_other_pairs_Å": {"Ni–Ni": 2.9, "Ni–Ga": 2.92, "Ga–Ga": 2.95}, "lowest_mixture_of_other_formulas": [{"formula": "Ga2O3", "space_group": "C2/m", "share_of_atoms": 0.714, "formation_energy_eV_per_atom": -2.176, "structure_is_from": "the Materials Project"}, {"formula": "NiO", "space_group": "Fm-3m", "share_of_atoms": 0.286, "formation_energy_eV_per_atom": -1.234, "structure_is_from": "the Materials Project"}], "energy_above_that_mixture_meV_per_atom": -38}, "measured": ["Measured on NiGa2O4 (alloy, Fd-3m): band gap 3.8 eV (film, spectroscopic ellipsometry)."], "structure": {"cell": {"a": 5.79, "b": 5.909, "c": 8.256}, "sites": [["Ni", "4c", 0.25, 0.25, 0.25], ["Ga", "4a", 0, 0, 0], ["Ga", "4e", 0, 0.25, 0.6328], ["O", "8h", 0, 0.0066, 0.2369], ["O", "8i", 0.2352, 0.25, 0.0005]], "relaxed_in": "r²SCAN+U (U = 2.4 eV on Ni)", "before_relaxation": {"source": "a calculated one from the Materials Project", "space_group": "Imma", "cell": {"a": 5.79, "b": 5.914, "c": 8.264}, "sites": [["Ni", "4c", 0.25, 0.25, 0.25], ["Ga", "4a", 0, 0, 0], ["Ga", "4e", 0, 0.25, 0.6323], ["O", "8h", 0, 0.0077, 0.2375], ["O", "8i", 0.2349, 0.25, 0.0013]]}}, "notes_on_the_results": {"notes": ["Through its 6 O, Ni shares edges with 2 Ni and 4 Ga, and corners with 6 Ga. Through its 6 O, Ga1 shares edges with 4 Ni and 2 Ga, and corners with 6 Ga (Ga–O–Ga 123 to 124°). Through its 4 O, Ga2 shares corners with 6 Ni and 6 Ga (Ga–O–Ga 123 to 124°).", "The crystal lies 6 meV per atom above another structure of this formula, one from OQMD in space group P4_122. That structure has a formation energy of −1.951 eV per atom and 10.1 Å³ per atom, and is listed with 28 atoms in its primitive cell. On its own mesh of k-points, that structure's gap is 2.3 eV in r²SCAN+U (a full calculation may find another magnetic order, and a gap that differs by about 1 eV).", "Occupations of the d shells' natural orbitals, out of 1 for each spin, with U = 2.4 eV on Ni: Ni, majority 1.00 × 3, 0.99 × 2 and minority 1.00 × 2, 0.99, 0.15 × 2."]}, "run_times": {"relaxation_and_ground_state": ["r²SCAN+U single point, 12 runs: from 8 s (14 atoms, 4×4×4 k-mesh, spin-polarised) to 43 s (28 atoms, 32 k-points, spin-polarised, light settings) on 4 vCPUs, summing to 3.8 min.", "r²SCAN+U single point, 2 runs (spin-polarised): 10 s (56 atoms, 16 k-points, light settings) and 10 s (14 atoms, 300 k-points) on 16 vCPUs.", "r²SCAN+U relaxation (14 atoms, 4×4×4 k-mesh, spin-polarised, 6 steps): 6 s on 16 vCPUs (AMD EPYC).", "r²SCAN+U single point with band energies (28 atoms, 150 k-points, bands at 72 k-points, spin-polarised): 21 s on 16 vCPUs (AMD EPYC).", "r²SCAN+U single point with band energies (28 atoms, 150 k-points, bands at 4 k-points, spin-polarised): 44 s on 4 vCPUs (Intel Xeon 6975P-C).", "Together these used 31 vCPU-minutes."]}}